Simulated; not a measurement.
{"formula": "CdIn4Sb4Se", "space_group": "R3m", "property": "surface energy and work function", "of": {"face": "(0 0 0 1)", "terminations": ["In, with Sb at 0.95 Å and Cd at 3.72 Å beneath it as cut", "Sb, with In at 0.95 Å, Sb at 3.79 Å, In at 4.74 Å, Sb at 7.57 Å, In at 8.51 Å and Se at 11.14 Å beneath it as cut"]}, "method": {"name": "r²SCAN+rVV10 on a slab", "program": "dft", "known_error": "In our r²SCAN tests, work functions were 0.2 eV too low on average and up to 0.7 (37 faces of 16 crystals), and five elements' mean surface energies within 21% of measurement; compounds' are untested."}, "notes": ["The surface stress is rough: in our test on one face of a metal, it went from 0.8 to 1.9 N/m with the mesh and the thickness.", "The cut breaks 5.5 In–Sb (2.83 Å) bonds per nm², for the two new faces together.", "The slab's two sides differ, so its energy and stress are their means, and any pair of numbers is in the order of the terminations.", "The slab is bare and stoichiometric. A learned potential (PET-OMat) chose its cut and starting positions, from which r²SCAN+rVV10 relaxed it, with its middle held. A reconstruction may have been missed, and no other thickness was tried.", "The values leave out spin–orbit coupling."], "caution": "The crystal's structure or ground state is in some doubt; see the notes after the results.", "structure": {"cell": {"a": 4.57, "c": 55.59}, "sites": [["Cd", "3a", 0, 0, 0], ["In", "3a", 0, 0, 0.1983], ["In", "3a", 0, 0, 0.3957], ["In", "3a", 0, 0, 0.5997], ["In", "3a", 0, 0, 0.7968], ["Sb", "3a", 0, 0, 0.1473], ["Sb", "3a", 0, 0, 0.5487], ["Sb", "3a", 0, 0, 0.7458], ["Sb", "3a", 0, 0, 0.9501], ["Se", "3a", 0, 0, 0.3484]], "relaxed_in": "r²SCAN+rVV10", "starting_structure": "a calculated one, made by putting other elements into a structure from the Materials Project or the Crystallography Open Database and relaxing it with the learned potential PET-OMat", "slab": {"atoms": 10, "thickness_A": 18.5, "surface_cell": {"a": 4.57, "b": 4.57, "gamma": 120.0}}}, "values": {"mean_surface_energy_J_per_m2": 0.96, "work_function_eV": [3.57, 5.65], "mean_tensile_surface_stress_averaged_over_directions_N_per_m": 0.3, "outer_atoms_move_out_from_slab_middle_A": [{"In": -0.1}, {"Sb": 0.13}]}, "ground_state": {"method": "r²SCAN+rVV10", "program": "dft", "energy_above_hull_meV_per_atom": 18, "magnetic_order": "none"}, "notes_on_the_results": {"notes": ["Another cut of this face gives 0.9 J/m², as the mean of its two sides.", "The remaining notes are on the crystal's structure and ground state.", "In r²SCAN+rVV10, a gap as narrow as this crystal's is often half the real one, or less."]}, "run_times": {"this_property": ["The learned potential PET-OMat, first guess at the structure, which DFT may not use (10 atoms): 11 s on 4 vCPUs (AMD EPYC).", "The learned potential PET-OMat, screening and relaxations of candidate slabs, 3 runs (at most 112 atoms): from 24 s (1 face) to 6.3 min (14 faces) on 16 vCPUs (Intel Xeon), summing to 8.8 min.", "r²SCAN+rVV10 relaxation in a fixed cell, 6 runs (cell with vacuum): from 19 s (10 atoms, 64 k-points, 5 steps) to 6.8 min (60 atoms, 8 k-points, 8 steps) on 16 vCPUs (AMD EPYC), summing to 20 min.", "r²SCAN+rVV10 single point (50 atoms, 21 k-points, cell with vacuum): 7 s on one H100 GPU.", "r²SCAN+rVV10 single point, 3 runs (10 atoms): from 27 s (144 k-points, cell with vacuum) to 3.2 min (609 k-points) on 4 vCPUs (AMD EPYC), summing to 4.4 min.", "r²SCAN+rVV10 single point, 5 runs: from 35 s (10 atoms, 576 k-points) to 3.7 min (60 atoms, 18 k-points, cell with vacuum) on 16 vCPUs (AMD EPYC), summing to 13 min.", "r²SCAN+rVV10 single point with band energies, 4 runs (cell with vacuum): from 4.9 min to 5.7 min (both of those: 60 atoms, 18 k-points, bands at 10 k-points) on 16 vCPUs, summing to 21 min.", "Together these used 17 vCPU-hours and 7 s of an H100.", "These runs were for 6 cuts of its faces together."]}}